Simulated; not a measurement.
{"formula": "RuSi", "space_group": "P2_13", "property": "point defect", "of": {"defect": "Si vacancy"}, "method": {"name": "r²SCAN supercell at one k-point, searched from several starting structures in PBEsol, corrected for its size, and set against HSE06's band edges, with the energies of the states that are stable or nearly so from a larger supercell of 160 atoms", "program": "VASP 6.6.1, with our DFT code for the band edges and the permittivity, and pydefect 0.10.1 for the correction", "known_error": "This sort of defect wasn't checked systematically, but donors' levels deeper than 0.1 eV were 0.4 eV from measured ones on average, and anion vacancies' 0.6 eV; formation energies were 0.5 eV off for Schottky and Frenkel pairs, nearly all in halides, and a like calculation of neutral oxygen vacancies was 0.8 eV off; those tests had no larger supercell."}, "notes": ["Charges from +2 to −4 were calculated, in a supercell of 72 atoms whose images lie 10.5 Å apart. There, at one mean-value k-point, away from Γ, VASP relaxed twelve defect structures with PBEsol, and then, with r²SCAN, the best at each charge that the defect held. A relaxation stops, often at its first step in the second functional, once it is predicted to gain under 4 meV more in the first or 8 meV in the second, and that gain is counted. One that runs out of steps may have up to 50 meV left. The size correction (after Kumagai and Oba) uses a static permittivity of 46, from our DFT code's perturbation theory with r²SCAN. That functional gives this crystal a direct gap of only 0.40 eV, so the permittivity is a rough one, from a coarse k-mesh that avoids the points of high symmetry.", "The remaining notes are on the crystal's structure and ground state.", "In an intermetallic compound, boride, carbide or silicide of a transition metal, the gap in r²SCAN can be too wide as well as too narrow."], "caution": "Some of these results are doubtful; see the notes after them.", "structure": {"cell": {"a": 4.705}, "sites": [["Ru", "4a", 0.1207, 0.1207, 0.1207], ["Si", "4a", 0.4125, 0.4125, 0.4125]], "relaxed_in": "r²SCAN", "starting_structure": "a calculated one from the Materials Project"}, "values": {"host_band_gap_eV": 0.74, "stable_charges": [0, -1, -3], "further_charges_may_be_stable": true, "transition_levels": [{"charges": "0/-1", "above_valence_band_eV": null, "below_conduction_band_eV": null}, {"charges": "-1/-3", "above_valence_band_eV": 0.5, "below_conduction_band_eV": 0.25}], "formation_energy_with_fermi_level_at_valence_band_top_eV": {"0": null, "-1": 2.04, "-2": 2.56, "-3": 3.03, "-4": 4.0}, "formation_energy_with_fermi_level_in_mid_gap_eV": 1.66, "growth_for_these_energies": {"favours_the_defect": "most", "chemical_potentials_from_elements_at_0_K_eV": {"Si": -1.32}, "in_equilibrium_with": ["elemental Ru"]}, "opposite_growth": {"chemical_potentials_from_elements_at_0_K_eV": {"Si": -0.48}, "in_equilibrium_with": ["solid Ru₂Si₃ from the Materials Project"], "adds_to_formation_energy_eV": 0.84}, "unpaired_electrons": {"-1": 1, "-3": 1}, "capture_of_a_carrier": {"charge_before": -3, "captures": "hole", "zero_phonon_line_eV": 0.47, "relaxation_energy_eV": 0.02, "mean_phonon_energy_meV": null, "huang_rhys_factor": null, "classical_barrier_to_nonradiative_capture_eV": null, "emission_peak_if_radiative_eV": 0.45, "emission_width_at_300_K_eV": 0.08}}, "ground_state": {"method": "r²SCAN", "program": "our DFT code", "energy_above_hull_meV_per_atom": 0, "magnetic_order": "none"}, "notes_on_the_results": {"notes": ["Aligned by the mean electrostatic potential, HSE06's valence-band top lies 0.29 eV below r²SCAN's, and its conduction-band bottom 0.16 eV above r²SCAN's, whose gap is 0.29 eV with the supercell's settings. Unless it is said below, a deep level stays put while those edges move, so its depth changes by that edge's shift.", "With r²SCAN, VASP also relaxed the states that are stable or nearly so in a larger supercell, of 160 atoms whose images lie 14.1 Å apart, and corrected them likewise. That changed their energies by +0.08 eV at −1, +0.11 eV at −2, +0.05 eV at −3 and 0.00 eV at −4. The results include those changes, while the structures, the relaxation that follows a capture and any other state's energy are the first cell's. Counting from the valence-band top, the first cell alone gave (0/−1) not settled; (−1/−2) at 0.50 eV; (−2/−3) at 0.54 eV.", "The level (0/−1) isn't given: a further hole may well be held like the one before it, but this method can't show how deeply. The level (−1/−3) takes more than one electron at once, but there the charge −2 lies 0.02 eV higher, so near that a negative U isn't shown. It isn't known whether the defect can turn positive.", "At a charge of −1, with one unpaired electron and 43% of the atoms' spin on two Ru, its 7 nearest Ru (at first 2.38 to 2.70 Å away) move by under 0.05 Å on average. At a charge of −3, with one unpaired electron and 46% of the atoms' spin on two Ru, its 7 nearest Ru (at first 2.38 to 2.70 Å away) move about 0.05 Å outwards.", "At a charge of −3 the defect can capture a hole from the valence-band top, which frees 0.47 eV. The atoms then move, by 0.6 amu^½ Å in mass-weighted distance, and give 0.02 eV to phonons, so the emission peaks at 0.45 eV. They relax too little within the cell for the phonons' energy to be told from noise, but by a classical estimate the band is 0.08 eV wide at half its height at 300 K. As it came, that energy is 32 meV, for a Huang–Rhys factor of 0.7, which is only for information. The two states' parabolas cross 2.1 eV up, which is the classical barrier to capture without light. Any error in HSE06's gap passes into these energies. This capture is at the level (−2/−3), 0.47 eV above the valence-band top and 0.27 eV below the conduction-band bottom. That isn't among the levels above, since the state at a charge of −2 misses being stable by 0.02 eV where it comes nearest. In that state, its 7 nearest Ru (at first 2.38 to 2.70 Å away) move by under 0.05 Å on average. With so little relaxation the barrier can't be told from noise either. In our tests in GaN, this method's emission peaks were 0.15 to 0.9 eV too low.", "That near the conduction-band bottom, and at so high a charge, (−1/−3) may not lie in the gap at all, given the error of the correction for the cell's size.", "These numbers aren't settled, and are only for information. With the Fermi level at the valence-band top, the formation energy came out at 2.02 eV or less at a charge of 0. A bound isn't a run's energy, but that of the next charge with a weakly bound carrier added.", "At a charge of −4, where it isn't stable, the last carriers may be the band's own, which only so small a cell holds near the defect."]}, "run_times": {"this_property": ["Our DFT code, r²SCAN single point (8 atoms, 5×5×5 k-mesh): 2 s on 4 vCPUs (AMD EPYC).", "Our DFT code, HSE06 single point with band energies, 3 runs (8 atoms, 128 k-points): from 31 s (bands at 3 k-points) to 77 s (bands at 10 k-points) on 16 vCPUs (AMD EPYC), summing to 3.0 min.", "Our DFT code, r²SCAN single point with band energies (8 atoms, 250 k-points, bands at 4 k-points): 3 s on 4 vCPUs (AMD EPYC).", "Our DFT code, r²SCAN DFPT permittivity and Born charges with their ground state (8 atoms, 5×5×5 k-mesh): 69 s on 4 vCPUs (AMD EPYC).", "Our DFT code, r²SCAN DFPT Γ-point phonons with their ground state (8 atoms, 5×5×5 k-mesh): 4.8 min on 4 vCPUs (AMD EPYC).", "pydefect, finite-size charge corrections, 20 runs: 2 to 3 s each on 4 vCPUs (AMD EPYC), summing to 43 s.", "Its runs, timed or not, include those on the perfect crystal, and any on an element, but not those behind its hull of competing phases."]}}